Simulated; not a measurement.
{"formula": "Pm4SmN5", "space_group": "I4", "property": "relaxed structure and formation energy", "method": {"name": "r²SCAN", "program": "our DFT code", "known_error": "On compounds of trivalent lanthanides with 4f in the core in our tests, it missed measured volumes by 1.5% and five formation enthalpies by 0.1 eV per atom on average. Its competing phases and elements may have used any of our builds. Put on one zero, their energies agreed within 0.13 meV per atom in nine of ten, but about one magnetic run in fifty ended in another state."}, "notes": ["A learned potential took the relaxation's first steps, and DFT finished it. No distortion of lower symmetry was looked for, except any that an order of spins or orbitals brings, so the crystal may be unstable against one.", "The hull is built from a list of measured and predicted phases of these elements, in the same method. Most of those were relaxed by a learned potential and then loosely by DFT, which in a few left the potential's cell as it was.", "The density takes Pm's mass number as 145.", "A label such as N1 counts that element's sites, in the structure's order.", "The formation energy is relative to double hcp Pm, rhombohedral Sm and N₂ molecules.", "Our list of phases has no other structure of this formula, so none was compared.", "Pm and Sm are calculated as trivalent, with their 4f electrons held in the core, so those moments and levels are left out. Their PAW files are pslibrary's, regenerated with an added f projector that was set by agreement with VASP.", "Holding 4f in the core leaves false steps in formation energy from one lanthanide to the next. The energy above the hull mostly cancels these steps. A frozen 4f shell overstates the lanthanides' contraction. In our r²SCAN tests against measured cells, insulators' volumes were typically 2% too large with Pr or Nd and 1 to 2% too small with Dy to Tm, against 0.5% too large with Y, La or Lu. Sm's empty 4f level may really lie below the conduction band, and narrow the gap.", "Promethium has no stable isotope, so this crystal is radioactive."], "caution": "Some of these results are doubtful; see the notes after them.", "values": {"formation_energy_eV_per_atom": -1.686, "energy_above_hull_meV_per_atom": 0, "band_gap_eV": 0.19, "gap_is_direct": false, "least_direct_gap_eV": 0.31, "density_g_per_cm3": 8.05, "volume_Å3_per_atom": 16.51, "magnetic_order_without_4f_moments": "none", "dimensions_of_bonding": 3, "is_polar": true, "nearest_neighbours_Å": {"Sm–N": 2.49, "Pm–N": 2.5}, "neighbours": {"Pm": "6 N at 2.50 to 2.60 Å, 9 Pm (5 at 3.60 and 4 at 3.61 Å) and 3 Sm at 3.60 Å [PmN₆ octahedron]", "Sm": "6 N (1 at 2.49, 4 at 2.53 and 1 at 2.61 Å) and 12 Pm at 3.60 Å [SmN₆ octahedron]", "N1": "2 Sm at 2.49 and 2.61 Å and 4 Pm at 2.54 Å", "N2": "5 Pm at 2.50 to 2.60 Å and 1 Sm at 2.53 Å"}, "lowest_mixture_of_other_formulas": [{"formula": "PmN", "space_group": "Fm-3m", "share_of_atoms": 0.8, "formation_energy_eV_per_atom": -1.671, "structure_is_from": "the Materials Project"}, {"formula": "SmN", "space_group": "Fm-3m", "share_of_atoms": 0.2, "formation_energy_eV_per_atom": -1.745, "structure_is_from": "the Materials Project"}], "energy_above_that_mixture_meV_per_atom": 0}, "structure": {"cell": {"a": 8.046, "c": 5.102}, "sites": [["Pm", "8c", 0.1002, 0.2997, 0], ["Sm", "2a", 0, 0, 0.4995], ["N", "2a", 0, 0, 0.0121], ["N", "8c", 0.0995, 0.2986, 0.5105]], "relaxed_in": "r²SCAN", "before_relaxation": {"source": "a calculated one from the Alexandria database", "space_group": "I4", "cell": {"a": 8.058, "c": 5.12}, "sites": [["Pm", "8c", 0.1001, 0.2998, 0], ["Sm", "2a", 0, 0, 0.4996], ["N", "2a", 0, 0, 0.0149], ["N", "8c", 0.0997, 0.299, 0.5137]]}}, "notes_on_the_results": {"notes": ["With a gap as narrow as this crystal's, r²SCAN can put the wrong valley lowest, as it does in Ge.", "Through its 6 N, Pm shares edges with 9 Pm and 3 Sm, and corners with 5 Pm (Pm–N–Pm 177 to 180°) and 1 Sm. Through its 6 N, Sm shares edges with 12 Pm, and corners with 4 Pm and 2 Sm (Sm–N–Sm 180°).", "No moments survive from a start with parallel spins.", "The band gap is indirect, from a point near k = (0.04, 0.04, 0) to the zone-boundary point k = (1, 0, 0). The least direct gap lies at the zone-boundary point k = (1, 0, 0). Here k is in the reciprocal axes of the conventional cell.", "In r²SCAN, a gap as narrow as this crystal's is often half the real one, or less."]}, "run_times": {"relaxation_and_ground_state": ["The learned potential PET-OMat, first guess at the structure, which DFT may not use (10 atoms): 8 s on 4 vCPUs (AMD EPYC).", "Our DFT code, r²SCAN single point, 4 runs (10 atoms): from 5 s (81 k-points, spin-polarised, light settings) to 21 s (48 k-points, spin-polarised) on 4 vCPUs, summing to 48 s.", "Our DFT code, r²SCAN relaxation (10 atoms, 108 k-points, 8 steps): 25 s on 4 vCPUs (Intel Xeon).", "Our DFT code, r²SCAN relaxation (10 atoms, 256 k-points, 2 steps): 4 s on 16 vCPUs (AMD EPYC).", "Our DFT code, r²SCAN single point with band energies (10 atoms, 160 k-points, bands at 112 k-points): 13 s on 16 vCPUs (Intel Xeon).", "Our DFT code, r²SCAN single point with band energies (10 atoms, 160 k-points, bands at 22 k-points): 13 s on 4 vCPUs (AMD EPYC).", "Together these used 11 vCPU-minutes."]}}